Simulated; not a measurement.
{"formula": "CsNa2Fe3(P2O7)2Cl", "space_group": "C2/c", "property": "effective masses", "method": {"name": "r²SCAN+U without spin–orbit coupling or phonons, as the bare bands' conductivity masses, averaged over each edge's carriers at 300 K", "program": "The DFT code and BoltzTraP2 26.3.1"}, "notes": ["A carrier's mass is the harmonic mean over directions.", "The distance to the next band is the least at one k-point, among the states within 0.1 eV of the edge.", "The masses are averaged over magnetic domains.", "The moments are held in their order, which a real crystal may have lost at 300 K. Another order, even of nearly the same energy, can halve or double a heavy mass.", "Values are capped at 50 mₑ. A heavier mass is only rough, and the interpolation's noise can make it far too light.", "These masses can depend strongly on the U, and with the same U two codes differed by a quarter in one of our tests. Real carriers in such a crystal may hop as small polarons, which are left out.", "The remaining notes are on the crystal's structure and ground state.", "In our tests on oxides, the gap in r²SCAN with a U missed measured ones by 0.5 eV on average, and was about as often too wide as too narrow.", "r²SCAN+U can choose the wrong magnetic order, or give one to a crystal that really has none."], "caution": "Some of these results are doubtful; see the notes after them.", "values": {"electron_mass_mₑ": "over 50", "electron_masses_by_direction_mₑ": {"at 4° from a": "over 50", "at 4° from the normal to the ab plane": "over 50", "along b": "over 50"}, "electron_density_of_states_mass_mₑ": 17, "effective_density_of_conduction_states_at_300_K_per_cm3": 1.8e+21, "distance_to_the_next_conduction_band_of_its_spin_eV": 0.0, "hole_mass_mₑ": "over 50", "hole_masses_by_direction_mₑ": {"at 12° from the normal to the bc plane": "over 50", "along b": "over 50", "at 12° from c": "over 50"}, "hole_density_of_states_mass_mₑ": 23, "effective_density_of_valence_states_at_300_K_per_cm3": 2.8e+21, "distance_to_the_next_valence_band_of_its_spin_eV": 0.0}, "structure": {"cell": {"a": 20.914, "b": 5.235, "c": 13.769, "beta": 118.62}, "sites": [["Cs", "4a", 0, 0, 0], ["Na", "8f", 0.221, 0.0349, 0.1517], ["Fe", "4e", 0, 0.5625, 0.25], ["Fe", "8f", 0.1543, 0.0111, 0.8432], ["P", "8f", 0.12, 0.4863, 0.6748], ["P", "8f", 0.1587, 0.4761, 0.4928], ["O", "8f", 0.0416, 0.4966, 0.6519], ["O", "8f", 0.1081, 0.4762, 0.0509], ["O", "8f", 0.119, 0.3714, 0.8859], ["O", "8f", 0.158, 0.1885, 0.4738], ["O", "8f", 0.155, 0.7754, 0.214], ["O", "8f", 0.1685, 0.2979, 0.2457], ["O", "8f", 0.2324, 0.4187, 0.0734], ["Cl", "4e", 0, 0.0375, 0.25]], "relaxed_in": "r²SCAN+U (U = 2.5 eV on Fe)", "starting_structure": "a measured one from the Crystallography Open Database"}, "ground_state": {"method": "r²SCAN+U", "program": "dft", "energy_above_hull_meV_per_atom": 0, "magnetic_order": "antiferromagnetic"}, "notes_on_the_results": {"notes": ["Electrons: 190 mₑ at 4° from a, 400 at 4° from the normal to the ab plane and 570 along b, with a harmonic mean of 320. Their density-of-states mass, with all bands and valleys, is 17.3 mₑ. At the edge's own wavevector, the next band of its spin lies 0.01 eV higher. Among the states within 0.1 eV of the edge, that vertical distance falls to zero.", "Holes: 350 mₑ at 12° from the normal to the bc plane, 370 along b and 4900 at 12° from c, with a harmonic mean of 520. Their density-of-states mass, with all bands and valleys, is 23.0 mₑ. At the edge's own wavevector, the next band of its spin lies 0.01 eV lower. Among the states within 0.1 eV of the edge, that vertical distance falls to zero.", "The magnetic cell is twice as large as the crystal's primitive cell. That folds the bands, so the next band can be the same one, brought from another wavevector.", "The interpolation failed our checks on a uniform k-mesh of 48 points, so these masses are from one of 336, with any finer points near the band edges."], "on_the_method": {"known_error": "We have no test on magnets or on bands as narrow as its electrons' and holes', whose masses depend strongly on the functional and the U, and whose real carriers often hop as small polarons."}}, "run_times": {"this_property": ["r²SCAN+U single point with band energies, 19 runs (100 atoms, 40 k-points, spin-polarised): from 7.8 min (bands at 26 k-points) to 30 min (bands at 160 k-points) on 16 vCPUs (AMD EPYC), summing to 6.7 h.", "BoltzTraP2, band interpolation and Boltzmann transport, 3 runs (100 atoms, 42 bands): from 6 s (33 irreducible k-points) to 8 s (425 irreducible k-points) on 4 vCPUs (AMD EPYC), summing to 20 s.", "Together these used 107 vCPU-hours."]}}